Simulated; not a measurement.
{"formula": "Rb2BiPuO6", "space_group": "Fm-3m", "property": "magnetic ground state among collinear orders", "method": {"name": "r²SCAN", "program": "dft", "known_error": "On compounds of Ce, Yb and the actinides in our tests, it told rightly whether a magnet has a net moment or is an antiferromagnet in 29 of 41, and gave moments to 30 of 43 that have no magnetic order."}, "notes": ["The moments are spins alone, and a site's is that within a sphere whose radius is about 0.4 of its atom's shortest bond.", "The values with spin–orbit coupling rest on a further run, with no atom moved and the spins started along c. All the others leave it out. A small change in an actinide's spin doesn't show that the coupling matters little.", "A partly filled 5f shell has several states in r²SCAN, and a calculation can end in one that is up to 0.1 eV per atom above the lowest, with another gap and another ranking of the magnetic orders.", "The moments on plutonium are the spins alone, without the orbital moment, which opposes the spin and is usually as large or larger. The real moments on plutonium, and their order, may be quite different, or they may vanish.", "The fillings of the 5f orbitals in these states weren't compared, so some of the difference between them may not be a coupling of the spins.", "r²SCAN puts the filled 5f levels of plutonium too high and the empty ones too low, so the real gap may be much wider than r²SCAN's, as it was by 1.5 to 2 eV in our tests of three dioxides.", "The ground state's two gaps alone don't show whether spin–orbit coupling has inverted the bands.", "With spin–orbit coupling a gap in r²SCAN is usually too narrow, unless the bands are inverted, so it needn't be nearer the real one than the gap without."], "caution": "Some of these results are doubtful; see the notes after them.", "values": {"magnetic_order": "antiferromagnetic", "kind_of_order_is_decided_in_this_method": true, "net_moment_μB_per_formula_unit": 0.0, "site_moments_μB": {"Pu": [1.29, -1.29], "O": [0.06, -0.06]}, "with_spin_orbit": {"sizes_of_spin_moments_μB": {"Pu": 1.19}}, "without_it_on_the_same_k_points": {"sizes_of_spin_moments_μB": {"Pu": 1.29}}, "list_of_orders": [{"order": "the ground state's order (spins opposed in half of the Pu–Pu pairs at 6.14 Å)", "energy_meV_per_magnetic_atom": -23}, {"order": "spins opposed in 2/3 of the Pu–Pu pairs at 6.14 Å", "energy_meV_per_magnetic_atom": -6.7}, {"order": "parallel spins", "energy_meV_per_magnetic_atom": 0}, {"order": "no moments", "energy_meV_per_magnetic_atom": 709}]}, "structure": {"cell": {"a": 8.684}, "sites": [["Rb", "8c", 0.25, 0.25, 0.25], ["Bi", "4a", 0, 0, 0], ["Pu", "4b", 0.5, 0.5, 0.5], ["O", "24e", 0.2678, 0, 0]], "relaxed_in": "r²SCAN", "starting_structure": "a calculated one from the Alexandria database"}, "ground_state": {"method": "r²SCAN", "program": "dft", "energy_above_hull_meV_per_atom": 0}, "notes_on_the_results": {"notes": ["By their coarse meshes of k-points, the list's energies can be several meV off.", "Spins are opposed in half of the Pu–Pu pairs at 6.14 Å and in all at 8.68 Å. The spins form alternating (111) layers, 5.0 Å apart. With its spins parallel, the net moment is 1.00 μB per formula unit, which counts the spin outside the spheres too.", "This is the lowest state found from four collinear starts. The list's distances and energies, per Pu, are from rougher runs with fewer k-points, on the structure relaxed from parallel spins. With the two compared states relaxed and with the full k-points, this state lies 23 meV per Pu below parallel spins. In the list, the state at +709 is a metal."]}}